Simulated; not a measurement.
{"formula": "YWB4", "space_group": "Pbam", "property": "point defect", "of": {"defect": "C on B's site", "site": ["B", "4h", 0.1341, 0.9681, 0.5]}, "method": {"name": "HSE06 supercell at one k-point, with the atoms held where r²SCAN left them after a search in PBEsol, and corrected for its size", "program": "VASP 6.6.1, with our DFT code for the band gap and the permittivities, and pydefect 0.10.1 for the correction", "known_error": "Twenty donors' levels were 0.13 eV from measured ones on average, but the eight deeper than 0.1 eV were 0.3 off and the worst 1.2."}, "notes": ["Only the nearest neighbours are listed, so longer bonds may be left out.", "A shallow level's depth isn't the hybrid's own, since the model takes its mass and permittivity from the study in r²SCAN.", "The remaining notes are on the crystal's structure and ground state.", "In an intermetallic compound, boride, carbide or silicide of a transition metal, the gap in r²SCAN can be too wide as well as too narrow."], "caution": "Some of these results are doubtful; see the notes after them.", "values": {"host_band_gap_eV": 0.42, "stable_charges": [1, 0], "transition_levels": [{"charges": "+1/0", "above_valence_band_eV": 0.42, "below_conduction_band_eV": 0.0, "kind": "shallow donor"}]}, "structure": {"cell": {"a": 6.03, "b": 11.653, "c": 3.62}, "sites": [["Y", "4g", 0.1272, 0.1494, 0], ["W", "4g", 0.1297, 0.4161, 0], ["B", "4h", 0.024, 0.693, 0.5], ["B", "4h", 0.1136, 0.5472, 0.5], ["B", "4h", 0.1341, 0.9681, 0.5], ["B", "4h", 0.214, 0.8139, 0.5]], "relaxed_in": "r²SCAN", "starting_structure": "a calculated one from the Materials Project"}, "ground_state": {"method": "r²SCAN", "program": "our DFT code", "energy_above_hull_meV_per_atom": 0, "magnetic_order": "none"}, "notes_on_the_results": {"notes": ["Charges from +1 to −1 were calculated, in a supercell of 96 atoms whose images lie 9.4 Å apart. There, at one mean-value k-point, away from Γ, VASP relaxed ten defect structures with PBEsol, and then, with r²SCAN, the best at each charge that the defect held. A relaxation stops, often at its first step in the second functional, once it is predicted to gain under 4 meV more in the first or 8 meV in the second, and that gain is counted. One that runs out of steps may have up to 50 meV left. The size correction (after Kumagai and Oba) uses a static permittivity of 28 to 33 by axis, from our DFT code's perturbation theory with r²SCAN. That functional gives this crystal a direct gap of only 0.43 eV, so the permittivity is a rough one, from a coarse k-mesh that avoids the points of high symmetry. Of three sites it is on the one that is lowest at a charge of +1, by 0.05 and 0.06 eV in PBEsol. Its other charges were started only there, and on another site its levels may differ. Of the four sites that B has, only three were calculated.", "VASP then ran HSE06 on two of the defect's structures and on the perfect cell, with the atoms held. Those are the states that were stable in r²SCAN or might become so, and the hybrid hasn't tested any other charge. The valence-band top is the perfect cell's highest level, moved by r²SCAN's step from its k-point to the true top, and the gap of 0.4 eV is HSE06's by our DFT code. These values leave out spin–orbit coupling, which hardly changes the ground state's gap.", "As the Fermi level rises through the gap, the defect's charge goes from +1 to 0. (+1/0) is shallow: no deeper state of its electron was found, and a hydrogen-like model with a calculated band mass of 0.49 free-electron masses binds it by under 0.01 eV. No negative state was found to be stable in the gap.", "Counting from the valence-band top, the study from r²SCAN's energies, in the same gap, has (+1/0) shallow, under 0.01 eV from the conduction-band bottom by a hydrogen-like model.", "At a charge of +1, it has 3 B at 1.69 to 1.81 Å, where B had 3 B at 1.78 to 1.86 Å.", "In HSE06 some of the charge is in a band at a charge of 0, so that state is left out.", "At a charge of −1 the extra electrons spread widely from each of the search's usual starting structures that settled in PBEsol, whose conduction band lies too low. So four distorted starting structures were relaxed again at a k-point where that band lies 0.20 eV higher. None gave a settled structure with those electrons localised in the gap. A DX centre isn't ruled out.", "These further numbers aren't settled. A state at a charge of 0 isn't counted, since some of the charge is in a band. If it is counted, then by HSE06's own states, at +1 and 0, (+1/0) lies 0.30 eV inside the conduction band. The energy of so spread an electron depends on the cell. At its one k-point, the perfect crystal's lowest empty level lies 0.56 eV above the conduction-band bottom, and the electron gains up to 0.13 eV by exchange with itself."]}, "run_times": {"this_property": ["Our DFT code, r²SCAN single point (24 atoms, 32 k-points): 9 s on 4 vCPUs (AMD EPYC).", "Our DFT code, HSE06 single point with band energies, 3 runs (24 atoms, 64 k-points): from 3.4 min (bands at 6 k-points) to 3.6 min (bands at 8 k-points) on 16 vCPUs (AMD EPYC), summing to 10 min.", "Our DFT code, r²SCAN single point with band energies (24 atoms, 72 k-points, bands at 4 k-points): 16 s on 4 vCPUs (AMD EPYC).", "Our DFT code, r²SCAN DFPT permittivity and Born charges with their ground state (24 atoms, 30 k-points): 2.6 min on 16 vCPUs (AMD EPYC).", "Our DFT code, r²SCAN DFPT Γ-point phonons with their ground state (24 atoms, 30 k-points): 17 min on 16 vCPUs (AMD EPYC).", "pydefect, finite-size charge corrections, 10 runs: 2 to 4 s each on 4 vCPUs (AMD EPYC), summing to 32 s.", "Its runs, timed or not, include those on the perfect crystal, and the semilocal search for the defect's structures."]}}